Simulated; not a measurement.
{"formula": "LiTlO2", "space_group": "I4_1/amd", "property": "relaxed structure and formation energy", "method": {"name": "r²SCAN", "program": "our DFT code", "known_error": "On oxides and halides in our tests, it missed measured formation enthalpies by 0.07 eV per atom and volumes by 1% on average. Its competing phases and elements may have used any of our builds. Put on one zero, their energies agreed within 0.13 meV per atom in nine of ten, but about one magnetic run in fifty ended in another state."}, "notes": ["A learned potential took the relaxation's first steps, and DFT finished it. No distortion of lower symmetry was looked for, except any that an order of spins or orbitals brings, so the crystal may be unstable against one.", "The values with spin–orbit coupling rest on a further run, with no atom moved. All the others leave it out. In our tests on six compounds, our DFT code and VASP differed by 0.01 eV per atom on average in the coupling's effect on the formation energy.", "The hull is built from a list of measured and predicted phases of these elements, in the same method. Most of those were relaxed by a learned potential and then loosely by DFT, which in a few left the potential's cell as it was.", "Without spin–orbit coupling, which lowers free atoms of Tl, Pb, Bi and Po, the cohesive energy is too high.", "The formation energy is relative to bcc Li, hcp Tl and O₂ molecules.", "A real form can lie above another if it is made at high pressure or temperature. DFT can also misrank two forms, as r²SCAN puts rutile above anatase, and hcp Co above bcc."], "caution": "Some of these results are doubtful; see the notes after them.", "structure": {"origin_choice": 2, "cell": {"a": 4.566, "c": 9.166}, "sites": [["Li", "4a", 0, 0.75, 0.125], ["Tl", "4b", 0, 0.25, 0.375], ["O", "8e", 0, 0.25, 0.1301]], "relaxed_in": "r²SCAN", "before_relaxation": {"source": "a calculated one from the Materials Project", "space_group": "I4_1/amd", "origin_choice": 2, "cell": {"a": 4.636, "c": 9.305}, "sites": [["Li", "4a", 0, 0.75, 0.125], ["Tl", "4b", 0, 0.25, 0.375], ["O", "8e", 0, 0.25, 0.1316]]}}, "values": {"formation_energy_eV_per_atom": -1.237, "energy_above_hull_meV_per_atom": 41, "cohesive_energy_eV_per_atom": 3.57, "band_gap_eV": 0.63, "gap_is_direct": false, "least_direct_gap_eV": 1.74, "density_g_per_cm3": 8.46, "volume_Å3_per_atom": 11.95, "magnetic_order": "none", "formation_energy_with_spin_orbit_eV_per_atom": -1.214, "band_gap_with_spin_orbit_eV": 0.6, "least_direct_gap_with_spin_orbit_eV": 1.74, "dimensions_of_bonding": 3, "is_polar": false, "nearest_neighbours_Å": {"Tl–O": 2.24, "Li–O": 2.28}, "neighbours": {"Li": "6 O (4 at 2.28 and 2 at 2.34 Å) [LiO₆ octahedron]", "Tl": "6 O (2 at 2.24 and 4 at 2.28 Å) [TlO₆ octahedron]", "O": "3 Tl (1 at 2.24 and 2 at 2.28 Å) and 3 Li (2 at 2.28 and 1 at 2.34 Å)"}, "shortest_distances_of_other_pairs_Å": {"Li–Tl": 3.23, "Li–Li": 3.23, "Tl–Tl": 3.23}, "lowest_mixture_of_other_formulas": [{"formula": "Tl2O3", "space_group": "Ia-3", "share_of_atoms": 0.5, "formation_energy_eV_per_atom": -0.783, "structure_is_from": "the Materials Project"}, {"formula": "Li5TlO4", "space_group": "P4_2/nmc", "share_of_atoms": 0.5, "formation_energy_eV_per_atom": -1.721, "structure_is_from": "the Materials Project"}], "energy_above_that_mixture_meV_per_atom": 15}, "notes_on_the_results": {"notes": ["With a gap as narrow as this crystal's, r²SCAN can put the wrong valley lowest, as it does in Ge.", "Through its 6 O, Li shares edges with 4 Li and 8 Tl, and corners with 4 Li (Li–O–Li 178°) and 2 Tl. Through its 6 O, Tl shares edges with 8 Li and 4 Tl, and corners with 2 Li and 4 Tl (Tl–O–Tl 178°).", "The crystal lies 41 meV per atom above another structure of this formula, one from our own calculations in space group P4/nmm. That structure has a formation energy of −1.279 eV per atom and 12.7 Å³ per atom, and is listed with 8 atoms in its primitive cell. On its own mesh of k-points, that structure's gap is 1.6 eV in r²SCAN.", "The relaxed crystal is itself among the listed phases, one from the Materials Project, and the Materials Project or the COD lists a sample in its space group.", "No moments survive from a start with parallel spins.", "The band gap is indirect, from a point near k = (0.48, 0.48, 0.11) to Γ. The least direct gap lies at Γ. Here k is in the reciprocal axes of the conventional cell.", "At its size, the gap in r²SCAN is typically 20 to 40% too narrow, by our tests, and can be under half the real one."]}, "run_times": {"relaxation_and_ground_state": ["Our DFT code, r²SCAN single point, 3 runs (8 atoms): from 5 s (128 k-points) to 7 s (400 k-points) on 4 vCPUs (AMD EPYC), summing to 18 s.", "Our DFT code, r²SCAN relaxation (8 atoms, 200 k-points, 5 steps): 7 s on 4 vCPUs (AMD EPYC).", "Our DFT code, r²SCAN single point with band energies, 3 runs (8 atoms, 245 k-points): from 5 s (bands at 9 k-points) to 8 s (bands at 114 k-points) on 4 vCPUs (AMD EPYC), summing to 20 s.", "Our DFT code, r²SCAN+SOC single point with band energies (8 atoms, 128 k-points, bands at 11 k-points): 10 s on 4 vCPUs (AMD EPYC).", "Together these used 3.7 vCPU-minutes."]}}